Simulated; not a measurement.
{"formula": "InGaSb2", "space_group": "I-42d", "property": "Seebeck coefficient against doping and temperature", "of": {"carriers": "electrons"}, "method": {"name": "Boltzmann equation at a constant relaxation time, on HSE06's bands with spin–orbit coupling, as our own script fitted them to its levels and r²SCAN's", "program": "The DFT code and BoltzTraP2 26.3.1", "known_error": "In our tests on five undoped semimetals at 300 K, it had the wrong sign in two, and missed the measured coefficients by 8 to 79 μV/K, while it gave another, Fe₂VAl, a false gap of about 1 eV. In later tests with the DFT code on ScAs and WSi₂, whose bands overlap by over 1 eV, it had the right signs, and missed their small coefficients by up to 7 μV/K. In our tests on 16 doped crystals with gaps under 1 eV in r²SCAN, it missed 66 measured coefficients by 20 μV/K in the median, and nine in ten by under 70."}, "notes": ["BoltzTraP2 interpolated the bands from 146 k-points that symmetry leaves distinct, and misses further points near the edges by about 2 meV.", "Each mass is that of one parabolic band with as many electrons and the same conductivity or Seebeck coefficient. Those are of the electrons alone, and count the undoped crystal's own among them.", "The values without an axis are for grains of all orientations side by side.", "While one sign of carrier conducts, the coefficient depends on how the relaxation time changes with energy, and not on its length. The second set of values has scattering in proportion to the density of states, which in doped crystals missed measurements by more, nearly always falling short, and sometimes had the wrong sign.", "Doping only moves the Fermi level in the static crystal's bands, which is crude at 10²¹ per cm³. Phonon drag and polarons are left out, and whether the crystal can be so doped or so heated isn't calculated.", "The remaining notes are on the crystal's structure and ground state.", "The ground state's two gaps alone don't show whether spin–orbit coupling has inverted the bands.", "With spin–orbit coupling a gap in r²SCAN+rVV10 is usually too narrow, unless the bands are inverted, so it needn't be nearer the real one than the gap without."], "caution": "Some of these results are doubtful; see the notes after them.", "values": {"net_doping_per_cm3": [1e+18, 1e+19, 1e+20, 1e+21], "seebeck_coefficient_microvolt_per_K": {"300 K": [-90, -49, null, null], "600 K": [-175, -123, null, null], "900 K": [-248, -205, -160, null]}, "seebeck_coefficient_with_scattering_by_density_of_states_microvolt_per_K": {"300 K": [-39, 31, null, null], "600 K": [-93, 17, null, null], "900 K": [-141, -17, 43, null]}, "seebeck_coefficient_by_axis_microvolt_per_K": {"a": {"300 K": [-90, -51, null, null], "600 K": [-176, -128, null, null], "900 K": [-252, -210, -160, null]}, "c": {"300 K": [-91, -44, null, null], "600 K": [-174, -113, null, null], "900 K": [-239, -194, -160, null]}}, "conductivity_over_relaxation_time_1e18_per_ohm_m_s": {"300 K": [0.69, 3.7, null, null], "600 K": [0.59, 3.4, null, null], "900 K": [0.54, 2.9, 19, null]}, "conductivity_over_relaxation_time_by_axis_1e18_per_ohm_m_s": {"a": {"300 K": [0.69, 3.8, null, null], "600 K": [0.59, 3.4, null, null], "900 K": [0.54, 3.0, 20, null]}, "c": {"300 K": [0.69, 3.7, null, null], "600 K": [0.59, 3.3, null, null], "900 K": [0.53, 2.8, 17, null]}}, "undoped_seebeck_coefficient_microvolt_per_K": {"300 K": -522, "600 K": -256, "900 K": -194}, "undoped_seebeck_coefficient_with_scattering_by_density_of_states_microvolt_per_K": {"300 K": -628, "600 K": -297, "900 K": -198}, "undoped_seebeck_coefficient_by_axis_microvolt_per_K": {"a": {"300 K": -523, "600 K": -257, "900 K": -199}, "c": {"300 K": -519, "600 K": -254, "900 K": -184}}, "undoped_conductivity_over_relaxation_time_1e18_per_ohm_m_s": {"300 K": 0.00045, "600 K": 0.052, "900 K": 0.3}, "undoped_conductivity_over_relaxation_time_by_axis_1e18_per_ohm_m_s": {"a": {"300 K": 0.00045, "600 K": 0.051, "900 K": 0.3}, "c": {"300 K": 0.00045, "600 K": 0.052, "900 K": 0.29}}, "undoped_carriers_of_each_sign_per_cm3": {"300 K": 460000000000000.0, "600 K": 6.8e+16, "900 K": 5.7e+17}, "fermi_level_above_the_conduction_band_bottom_eV": {"300 K": [0.11, 0.34, null, null], "600 K": [0.07, 0.29, null, null], "900 K": [0.01, 0.22, 0.47, null]}, "conductivity_mass_in_electron_masses": {"300 K": [0.041, 0.075, null, null], "600 K": [0.048, 0.083, null, null], "900 K": [0.067, 0.096, 0.15, null]}, "seebeck_mass_in_electron_masses": {"300 K": [0.032, 0.076, null, null], "600 K": [0.039, 0.11, null, null], "900 K": [0.073, 0.16, 0.48, null]}, "highest_power_factor_over_relaxation_time_1e10_W_per_m_K2_s": {"300 K": 8.3, "600 K": 27, "900 K": 52}, "doping_at_that_power_factor_per_cm3": {"300 K": 8e+19, "600 K": 1e+20, "900 K": 1e+20}, "seebeck_coefficient_at_that_power_factor_microvolt_per_K": {"300 K": -72, "600 K": -120, "900 K": -150}, "with_a_coefficient_of_at_least_100_microvolt_per_K": {"highest_power_factor_over_relaxation_time_1e10_W_per_m_K2_s": {"300 K": 0.6}, "doping_at_that_power_factor_per_cm3": {"300 K": 4e+17}, "seebeck_coefficient_at_that_power_factor_microvolt_per_K": {"300 K": -138}}, "gap_of_these_bands_eV": 0.39}, "structure": {"cell": {"a": 6.322, "c": 12.56}, "sites": [["In", "4a", 0, 0, 0], ["Ga", "4b", 0, 0, 0.5], ["Sb", "8d", 0.2729, 0.25, 0.125]], "relaxed_in": "r²SCAN+rVV10", "starting_structure": "a calculated one from the Alexandria database"}, "ground_state": {"method": "r²SCAN+rVV10", "program": "dft", "energy_above_hull_meV_per_atom": 5, "magnetic_order": "none"}, "notes_on_the_results": {"notes": ["The bands are r²SCAN's, corrected by a fit to HSE06's own levels at 49 k-points. Near the edges the fit misses a point that is left out of it by about 12 meV, on average.", "The bands have a gap of 0.39 eV, against a gap of 0.07 eV in r²SCAN with spin–orbit coupling. HSE06 was made self-consistent on a thin k-mesh, which can widen a narrow gap by about 0.05 eV.", "Within 0.3 eV of their bottom, the conduction bands have minima at Γ (one valley).", "The undoped crystal's own electrons and holes change the coefficient by 10 μV/K or more up to 10¹⁸ per cm³ at 900 K, and the second set's often at heavier doping and lower temperature too. Those values hang on the gap, and on giving electrons and holes the same relaxation time.", "The undoped values hang on the gap, and the coefficient above all on the assumption that electrons and holes have the same relaxation time. At 300 and 600 K they hold only for a perfect crystal, since a real one's defects can outnumber so few carriers.", "A null Seebeck coefficient at one doping is where the Fermi level would lie over 0.5 eV beyond the gap, which wasn't calculated.", "The highest power factor is sought among the dopings of 10¹⁷ to 10²¹ per cm³ that give the coefficient the carriers' own sign, and leave the Fermi level within 0.5 eV of the gap. At 300, 600 and 900 K it is still rising at one of those limits. At 300 K its coefficient is under 100 μV/K in size, so the carriers' own conduction of heat would leave a poor thermoelectric.", "The remaining notes are on the crystal's structure and ground state.", "In r²SCAN+rVV10, a gap as narrow as this crystal's is often half the real one, or less."]}, "run_times": {"this_property": ["r²SCAN single point, 2 runs (8 atoms): 7 s (36 k-points) and 12 s (147 k-points) on 4 vCPUs (AMD EPYC).", "r²SCAN single point with band energies, 3 runs (8 atoms, 5×5×5 k-mesh): from 10 s (bands at 3 k-points) to 24 s (bands at 61 k-points) on 4 vCPUs (AMD EPYC), summing to 44 s.", "r²SCAN+SOC single point with band energies, 5 runs (8 atoms, 75 k-points): from 11 s (bands at 8 k-points) to 41 s (bands at 83 k-points) on 16 vCPUs (AMD EPYC), summing to 1.9 min.", "r²SCAN+SOC single point with band energies (8 atoms, 75 k-points, bands at 5 k-points): 26 s on 4 vCPUs (AMD EPYC).", "Gaussian-process model of a hybrid's correction to the bands, 4 runs: 1 to 2 s each on 4 vCPUs (Intel Xeon), summing to 7 s.", "HSE06+SOC single point with band energies, 3 runs (8 atoms, 16 k-points, light settings): from 3.4 min (bands at 13 k-points) to 4.2 min (bands at 18 k-points) on 16 vCPUs (AMD EPYC), summing to 11 min.", "BoltzTraP2, band interpolation and Boltzmann transport (8 atoms, 12 bands, 146 irreducible k-points): 11 s on 4 vCPUs (Intel Xeon).", "BoltzTraP2, band interpolation and search for valleys (8 atoms, 12 bands, 146 irreducible k-points): 11 s on 4 vCPUs (Intel Xeon).", "Together these used 3.6 vCPU-hours."]}}